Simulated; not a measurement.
{"subject": "A step of wet etching: the Mo–O bond of MoO₂(OH)–OMoO₂OH, attacked in water by F⁻, with 1 further water molecule", "context": "The cluster is a free molecule that stands for one site of MoO₃, as on the metal in an oxidising bath, with no lattice to hold it. A metal starts with at most four neighbours here, fewer than it has in many solids, and so may react far more easily than its film. Its levels include its uptake of water, which is taken to be fast, so they aren't like for like with a nonmetal's. It can take up only the case's own few waters, which it shares with any second metal, so it may still have too few. The etchant is met in ammonium fluoride and buffered HF. Clusters and etchants are crossed systematically, so this needn't be a workable etch, and one step's rate isn't a film's etch rate.", "cluster_smiles": "[O]=[Mo](=[O])([OH])[O:2][Mo:1](=[O])(=[O])[OH]", "etchant_smiles": "[F-:3]", "numbered_atoms": "1 is the centre, 2 leaves it, and 3 or an atom like it attacks. Protons on N, O, S and halogens are free to move, so the names are of the starting forms.", "total_charge": -1, "method": {"search": "A learned potential (OrbMol-v2), with a correction for the solvent that we fitted to DFT, searched at random for the complexes, intermediates and saddles, with protons passing directly or by way of the other molecules. It kept only paths on which the named etchant breaks the named bond, though a water may bind the centre too, and which leave the cluster's other bonds whole. So an attack by another of the molecules, on another bond or on a capping group may be faster. It also left out structures with a further bridge to a metal, which can be much lower. Most of that search ran on a quicker network that we taught to copy the potential, which then refined the lowest. A second search tried more of the waters on each metal, and other ways of sharing them and their protons, at the minima and saddles of the likelier paths, and a third did so again at those that then seemed to decide the barrier. DFT converged those that seemed clearly lower, and ωB97M-V chose among them. B3LYP-D4 binds each of a metal's ligands about 10 kJ/mol more weakly than ωB97M-V. That, and its liking for H₃O⁺, were then allowed for in choosing those forms, the paths and the side wells. All structures are closed shells, so no path by way of radicals, or of the solid's own electrons and holes, was searched.", "structures_and_vibrations": "B3LYP-D4 in PySCF, in a C-PCM continuum of water with SMD's radii (but at least 2 Å for metals), then converged the lowest candidates, followed each saddle downhill to both its ends by relaxations in short steps, and gave the vibrations, by differences of its forces. Its basis is def2-SVP on H to F, and def2-TZVP on heavier atoms without the main groups' f functions, with diffuse functions on N, chalcogens and halogens. Every structure, vibration and energy here is from DFT or beyond. ", "energies": "Final energies are single points by PySCF, in the def2-TZVPD basis with density fitting, in SMD's continuum of water at 25 °C, with SMD18's radii for Br and I and at least 2 Å for each metal. Elements past Kr have def2's scalar-relativistic core potentials, and there is no other relativity, no spin–orbit coupling and no counterpoise correction. The second continuum is C-PCM, with 1.2 times the van der Waals radii (1.32 Å for H, and at least 2.4 Å for metals) and no surface tensions. The values in a vacuum are on the same structures. There most ions with two or more negative charges don't bind their last electrons, which only the basis holds in. CCSD(T) is a composite estimate of its basis limit in a vacuum, with ωB97M-V's solvation energy added: Hartree–Fock in quadruple zeta, MP2's correlation extrapolated from triple and quadruple zeta (both by PySCF), and Psi4's DLPNO-CCSD(T) less its local MP2 in triple zeta, with its normal cut-offs, but for a tight one on pairs and looser ones on triples. The bases are jun-cc-pV(n+d)Z for H, B to F and Al to Cl, cc-pwCVnZ for the d block, and aug-cc-pwCVnZ less its highest diffuse shell for the heavier p block, with core potentials from Cu on. The d block's outer cores and the heavier p block's d shells are correlated, and other cores are frozen. On 14 small reactions of ours, the local approximation was 0.014 eV (0.6% of their mean size) from canonical CCSD(T) on average, and at most 0.04 eV (3%), and bound every complex a little too weakly.", "charges_and_bond_orders": "Charges, Wiberg's bond orders (both in intrinsic atomic orbitals) and frontier levels are ωB97M-V's in SMD. Atoms are numbered by their lines in that point's own structure, and angles are in degrees.", "free_energies": "A free energy adds to each method's energy the zero-point and thermal terms of a rigid rotor and harmonic oscillator, with Grimme's free-rotor entropy for soft modes, at 1 mol/L. Each state is the lowest arrangement that was found for it, with no symmetry number or entropy of conformers, so values are for one bond. Changes of conformer and of hydrogen bonds, the moves of protons away from an intermediate's centre or within the reactants' and products' complexes, and a metal's uptake of water are all taken to be fast.", "barriers_and_rates": "The barrier is the largest rise in free energy along the path, from the separate reactants, their complex, or any intermediate that is reached before that rise's top. B3LYP-D4, with estimated thermal terms, judges which minima off the path are so reached. But where such a minimum seemed deep enough to raise the barrier, and its way in lay within about 30 kJ/mol of that top, ωB97M-V at 25 °C settles it for all methods. Every method's barrier is along the path that is lowest by ωB97M-V, which needn't be its own lowest. Rates are Eyring's, with no tunnelling or recrossing. The continuum is that of pure water at 25 °C at every temperature, which is a rough stand-in for a hot or concentrated bath, and its own entropy is counted in the energy. Bringing molecules together costs a gas's entropy here, so a barrier from the separate reactants probably grows too fast with temperature, by roughly 15 kJ/mol in 100 K, and these rates give no reliable activation energy."}, "known_errors": "These calculations missed their check against measurements, in every method. On 31 measured rates of molecules in water, ωB97M-V's barriers are 13 kJ/mol (17%) off on average, which is over a hundredfold in rate. It orders 49 of 53 clearly different pairs of molecules' rates rightly, but its differences are about as far off as the measured ones are large. Against 19 etch rates of Si, Ge and their compounds, each taken as one site's barrier, it's 27 kJ/mol (30%) off, and orders only 16 of 21 clear pairs rightly, so it doesn't predict selectivities. Its 22 activation energies are 30 kJ/mol (51%) too low on average. No molecule tested an oxidation, fluoride's attack on Si, or any bond of Si or Ge but Si–O, and nothing tested HfO₂, ZrO₂, a low-k film or any III–V compound but AlN. For metals, ωB97M-V's barriers are 15 kJ/mol (29%) too low on average for eight exchanges on dissolved Al and Ga. Against nine etch rates of metals' oxides they are 44 (54%) too low, and order only 8 of 14 clear pairs rightly. The continuum alone hydrates a small ion too weakly, so with few waters the separate reactants lie too high, by tens of kJ/mol where there are none, and the levels above them are too low. The barrier can still be much higher, with so little water to carry a proton or hydrate the group that leaves. In our own tests, three new searches in place of the one, with an earlier and less thorough way of following them up, moved 102 barriers by 4 kJ/mol (6%) on average, 13 of them by over 10, and by at most 26. Converging and vibrating the structures again in a triple-zeta basis on every atom moved 21 smaller cases' barriers by 1.2 kJ/mol (1.4%) on average, and by at most 4. The forces leave out the grid's response. Adding it, on a finer grid, moved 34 structures' free energies by 0.3 kJ/mol on average (0.4% of a typical barrier), and by at most 3.", "separate_reactants": {"about": "The zero of every level is the cluster alone at 1 mol/L, and the etchant together with its waters at 1 mol/L, each in the continuum. Its metal has taken up no more water there, so the other levels include any that it then binds.", "cluster": {"centre": "Mo6", "centre's_charge": 1.97, "centre's_neighbours": [{"atoms": "Mo6–O5", "group": "O(Mo), which leaves", "length_ang": 1.88, "bond_order": 0.76, "charge": -0.8, "hydrogen_bonds_accepted": 0}, {"atoms": "Mo6–O7", "group": "O", "length_ang": 1.697, "bond_order": 1.72, "charge": -0.62, "hydrogen_bonds_accepted": 0, "angle_from_the_leaving_atom": 110}, {"atoms": "Mo6–O8", "group": "O", "length_ang": 1.695, "bond_order": 1.73, "charge": -0.61, "hydrogen_bonds_accepted": 0, "angle_from_the_leaving_atom": 108}, {"atoms": "Mo6–O9", "group": "OH", "length_ang": 1.867, "bond_order": 0.87, "charge": -0.77, "hydrogen_bonds_accepted": 0, "angle_from_the_leaving_atom": 111}], "highest_filled_eV": -11.493, "lowest_empty_eV": -0.696, "imaginary_modes_counted_as_real_per_cm": ["28i"]}, "etchant_with_its_waters": {"molecules": "F⁻ + H₂O", "highest_filled_eV": -10.599}}, "mechanism": "binding first: the metal takes a new group, beside its waters or in place of one, and the bond breaks afterwards", "lowest_path_found": [{"point": "the reactants' complex", "molecules": "Mo₂HO₇⁻ + HF + H₂O", "free_energy_at_25_C_kJ_per_mol": {"ωB97M-V": -56.4, "PBE0-D3(BJ)": -68.3, "r²SCAN-D4": -73.2, "LC-ωPBE-D3(BJ)": -52.4, "ωB97M-V in C-PCM": -76.3}, "energy_without_thermal_terms_by_ωB97M-V_kJ_per_mol": -106.4, "centre": "Mo6", "centre's_charge": 1.9, "centre's_neighbours": [{"atoms": "Mo6–O5", "group": "O(Mo), which leaves", "length_ang": 1.914, "bond_order": 0.67, "charge": -0.83, "hydrogen_bonds_accepted": 0}, {"atoms": "Mo6–O7", "group": "O", "length_ang": 1.721, "bond_order": 1.58, "charge": -0.73, "hydrogen_bonds_accepted": 0, "angle_from_the_leaving_atom": 109}, {"atoms": "Mo6–O8", "group": "O", "length_ang": 1.766, "bond_order": 1.3, "charge": -0.77, "hydrogen_bonds_accepted": 1, "angle_from_the_leaving_atom": 109}, {"atoms": "Mo6–O9", "group": "O", "length_ang": 1.723, "bond_order": 1.57, "charge": -0.74, "hydrogen_bonds_accepted": 0, "angle_from_the_leaving_atom": 110}]}, {"point": "saddle 1", "what": "Between the two ends of its descents, Mo6–F10 forms and H12 moves from F10 to O11.", "unstable_mode_per_cm": "131i", "that_mode_mostly_changes": ["O11–H12", "F10–H12", "Mo6–F10"], "free_energy_at_25_C_kJ_per_mol": {"ωB97M-V": -48.2, "PBE0-D3(BJ)": -52.9, "r²SCAN-D4": -67.2, "LC-ωPBE-D3(BJ)": -42.2, "ωB97M-V in C-PCM": -70.8}, "energy_without_thermal_terms_by_ωB97M-V_kJ_per_mol": -98.9, "centre": "Mo6", "centre's_charge": 1.93, "centre's_neighbours": [{"atoms": "Mo6–O5", "group": "O(Mo), which leaves", "length_ang": 1.869, "bond_order": 0.81, "charge": -0.83, "hydrogen_bonds_accepted": 0}, {"atoms": "Mo6–O7", "group": "OH", "length_ang": 1.901, "bond_order": 0.8, "charge": -0.81, "hydrogen_bonds_accepted": 0, "angle_from_the_leaving_atom": 122}, {"atoms": "Mo6–O8", "group": "O", "length_ang": 1.702, "bond_order": 1.73, "charge": -0.62, "hydrogen_bonds_accepted": 0, "angle_from_the_leaving_atom": 102}, {"atoms": "Mo6–O9", "group": "O", "length_ang": 1.704, "bond_order": 1.68, "charge": -0.65, "hydrogen_bonds_accepted": 0, "angle_from_the_leaving_atom": 112}, {"atoms": "Mo6–F10", "group": "F", "length_ang": 2.412, "bond_order": 0.13, "charge": -0.61, "hydrogen_bonds_accepted": 1, "angle_from_the_leaving_atom": 79}], "other_changing_bonds": [{"atoms": "F10–H12", "length_ang": 1.144, "bond_order": 0.4}, {"atoms": "O11–H12", "length_ang": 1.205, "bond_order": 0.42}], "other_imaginary_modes_counted_as_real_per_cm": ["3i"]}, {"point": "intermediate 1", "what": "an intermediate with the bond whole, and a new group other than water on the metal", "molecules": "Mo₂H₄O₈F⁻", "free_energy_at_25_C_kJ_per_mol": {"ωB97M-V": -80.4, "PBE0-D3(BJ)": -71.2, "r²SCAN-D4": -91.5, "LC-ωPBE-D3(BJ)": -71.0, "ωB97M-V in C-PCM": -109.6}, "energy_without_thermal_terms_by_ωB97M-V_kJ_per_mol": -146.2, "centre": "Mo6", "centre's_charge": 1.92, "centre's_neighbours": [{"atoms": "Mo6–O5", "group": "O(Mo), which leaves", "length_ang": 1.9, "bond_order": 0.76, "charge": -0.83, "hydrogen_bonds_accepted": 0}, {"atoms": "Mo6–O7", "group": "O", "length_ang": 1.701, "bond_order": 1.74, "charge": -0.6, "hydrogen_bonds_accepted": 0, "angle_from_the_leaving_atom": 101}, {"atoms": "Mo6–O8", "group": "O", "length_ang": 1.7, "bond_order": 1.75, "charge": -0.6, "hydrogen_bonds_accepted": 0, "angle_from_the_leaving_atom": 100}, {"atoms": "Mo6–O9", "group": "OH₂", "length_ang": 2.408, "bond_order": 0.16, "charge": -0.76, "hydrogen_bonds_accepted": 0, "angle_from_the_leaving_atom": 82}, {"atoms": "Mo6–F10", "group": "F", "length_ang": 1.926, "bond_order": 0.56, "charge": -0.57, "hydrogen_bonds_accepted": 0, "angle_from_the_leaving_atom": 149}, {"atoms": "Mo6–O11", "group": "OH₂", "length_ang": 2.357, "bond_order": 0.19, "charge": -0.74, "hydrogen_bonds_accepted": 0, "angle_from_the_leaving_atom": 81}]}, {"point": "saddle 2", "what": "Between the two ends of its descents, Mo6–O5 breaks, H13 moves from O8 to O11 and H14 moves from O11 to O3.", "unstable_mode_per_cm": "661i", "that_mode_mostly_changes": ["O8–H13", "O11–H13"], "free_energy_at_25_C_kJ_per_mol": {"ωB97M-V": -40.4, "PBE0-D3(BJ)": -47.4, "r²SCAN-D4": -65.8, "LC-ωPBE-D3(BJ)": -35.3, "ωB97M-V in C-PCM": -67.2}, "energy_without_thermal_terms_by_ωB97M-V_kJ_per_mol": -90.0, "centre": "Mo6", "centre's_charge": 1.93, "centre's_neighbours": [{"atoms": "Mo6–O5", "group": "O(Mo), which leaves", "length_ang": 2.505, "bond_order": 0.14, "charge": -0.78, "hydrogen_bonds_accepted": 0}, {"atoms": "Mo6–O7", "group": "O", "length_ang": 1.712, "bond_order": 1.66, "charge": -0.67, "hydrogen_bonds_accepted": 0, "angle_from_the_leaving_atom": 169}, {"atoms": "Mo6–O8", "group": "O", "length_ang": 1.788, "bond_order": 1.18, "charge": -0.77, "hydrogen_bonds_accepted": 1, "angle_from_the_leaving_atom": 80}, {"atoms": "Mo6–O9", "group": "O", "length_ang": 1.719, "bond_order": 1.57, "charge": -0.7, "hydrogen_bonds_accepted": 1, "angle_from_the_leaving_atom": 83}, {"atoms": "Mo6–F10", "group": "F", "length_ang": 1.91, "bond_order": 0.57, "charge": -0.57, "hydrogen_bonds_accepted": 0, "angle_from_the_leaving_atom": 72}], "other_changing_bonds": [{"atoms": "O3–H14", "length_ang": 1.577, "bond_order": 0.16}, {"atoms": "O8–H13", "length_ang": 1.223, "bond_order": 0.4}, {"atoms": "O11–H13", "length_ang": 1.186, "bond_order": 0.43}]}, {"point": "the products' complex", "molecules": "MoH₂O₄ + MoO₃F⁻ + H₂O", "free_energy_at_25_C_kJ_per_mol": {"ωB97M-V": -56.4, "PBE0-D3(BJ)": -64.0, "r²SCAN-D4": -72.6, "LC-ωPBE-D3(BJ)": -52.5, "ωB97M-V in C-PCM": -79.7}, "energy_without_thermal_terms_by_ωB97M-V_kJ_per_mol": -110.6, "centre": "Mo6", "centre's_charge": 1.94, "centre's_neighbours": [{"atoms": "Mo6–O5", "group": "OH(Mo), which leaves", "length_ang": 4.998, "bond_order": 0, "charge": -0.8, "hydrogen_bonds_accepted": 0}, {"atoms": "Mo6–O7", "group": "O", "length_ang": 1.742, "bond_order": 1.43, "charge": -0.75, "hydrogen_bonds_accepted": 1}, {"atoms": "Mo6–O8", "group": "O", "length_ang": 1.719, "bond_order": 1.59, "charge": -0.73, "hydrogen_bonds_accepted": 0}, {"atoms": "Mo6–O9", "group": "O", "length_ang": 1.73, "bond_order": 1.49, "charge": -0.74, "hydrogen_bonds_accepted": 1}, {"atoms": "Mo6–F10", "group": "F", "length_ang": 1.896, "bond_order": 0.59, "charge": -0.56, "hydrogen_bonds_accepted": 0}]}], "barrier": {"at_25_C_kJ_per_mol": {"ωB97M-V": 40.0, "PBE0-D3(BJ)": 23.8, "r²SCAN-D4": 25.6, "LC-ωPBE-D3(BJ)": 35.7, "ωB97M-V in C-PCM": 42.4}, "range_over_the_methods_kJ_per_mol": 18.6, "that_range_as_percent_of_ωB97M-V's_barrier": 46, "by_ωB97M-V_it_runs": "from intermediate 1 to saddle 2", "its_parts_by_ωB97M-V_kJ_per_mol": {"energy_in_a_vacuum": 48.9, "the_continuum": 7.3, "zero_point_energy": -16.1, "thermal_enthalpy": -2.1, "minus_T_times_entropy": 1.9}, "the_same_rise_by_the_structures'_B3LYP-D4_kJ_per_mol": 25.9}, "rates": [{"celsius": 25, "barrier_by_ωB97M-V_kJ_per_mol": 40.0, "log10_of_the_rate_per_second_with_1_mol_per_L_of_etchant": {"ωB97M-V": 5.8, "PBE0-D3(BJ)": 8.6, "r²SCAN-D4": 8.3, "LC-ωPBE-D3(BJ)": 6.5, "ωB97M-V in C-PCM": 5.4}}, {"celsius": 80, "barrier_by_ωB97M-V_kJ_per_mol": 40.8, "log10_of_the_rate_per_second_with_1_mol_per_L_of_etchant": {"ωB97M-V": 6.8, "PBE0-D3(BJ)": 9.2, "r²SCAN-D4": 9.0, "LC-ωPBE-D3(BJ)": 7.5, "ωB97M-V in C-PCM": 6.5}}], "net_reaction": {"about": "That bond's reaction with the neutral reagent, between separate molecules in the continuum with no explicit water, each at 1 mol/L but for water, which is pure. Against eight measured equilibria, ωB97M-V's net reactions are 28 kJ/mol (109%) too favourable for the four in which HF replaces a borate's OH, and 6 (47%) off on average for the rest. Against the NBS tables (Wagman et al., J. Phys. Chem. Ref. Data 11, Suppl. 2, 1982), ωB97M-V in SMD hydrates a lone HF 14 kJ/mol (43%) too weakly, and a water 4 kJ/mol (16%) too strongly, which by itself makes the side with HF too high.", "smiles": "F + [O]=[Mo](=[O])([OH])[O][Mo](=[O])(=[O])[OH] >> [O]=[Mo](=[O])([OH])[F] + [O]=[Mo](=[O])([OH])[OH]", "free_energy_at_25_C_kJ_per_mol": {"ωB97M-V": -15.1, "PBE0-D3(BJ)": -8.4, "r²SCAN-D4": -15.9, "LC-ωPBE-D3(BJ)": -12.6, "CCSD(T)": 0.5, "ωB97M-V in C-PCM": -13.3}, "energy_without_thermal_terms_by_ωB97M-V_kJ_per_mol": -7.0}, "other_saddles_or_held_points": {"about": "These are the structures' own B3LYP-D4 energies, with no thermal terms, above the reactants' complex. None is on the paths above.", "list": [{"between": ["the products' complex", "an intermediate with the bond whole, and a new group other than water on the metal"], "is_a_saddle": true, "energy_kJ_per_mol": 32.8, "changing_bonds_ang": ["O–H 1.25", "O–Mo 2.70", "O–H 1.17"]}, {"between": ["intermediate 1", "an intermediate with the bond whole, and a new group other than water on the metal"], "is_a_saddle": true, "energy_kJ_per_mol": 45.1, "changing_bonds_ang": ["O–H 1.37", "O–H 1.65", "O–H 1.09"]}]}, "starts_in_the_search": 10764, "series": ["MO₂(OH)–OMO₂OH, in which what changes is the element M", "MoO₂(OH)–OMoO₂OH with each etchant"], "structures_ang": {"the separate cluster": ["O 0.013 0.832 -2.370", "Mo 0.244 -0.690 -1.662", "O 1.974 -1.318 -1.981", "O -0.847 -1.778 -2.377", "O -0.124 -0.597 0.179", "Mo -0.273 0.577 1.640", "O 0.750 1.913 1.423", "O 0.221 -0.248 3.037", "O -2.016 1.222 1.820", "H 2.702 -0.685 -2.125", "H -2.645 0.774 2.417"], "the reactants' complex": ["O -0.600 -0.142 2.633", "Mo 0.944 -0.200 1.914", "O 2.118 -0.427 3.134", "O 1.294 1.386 1.047", "O 1.013 -1.632 0.717", "Mo 0.002 -2.332 -0.749", "O -1.561 -2.794 -0.195", "O -0.162 -1.092 -1.995", "O 0.798 -3.709 -1.412", "F -1.550 0.883 -2.029", "O -0.609 2.637 -0.150", "H 0.544 1.904 0.571", "H -0.982 0.041 -2.020", "H -0.290 3.429 -0.611", "H -0.960 2.049 -0.855"], "saddle 1": ["O 0.093 1.561 -2.458", "Mo 0.743 1.893 -0.891", "O 2.060 3.002 -1.047", "O -0.506 2.603 0.117", "O 1.334 0.278 -0.071", "Mo 1.346 -1.590 -0.013", "O 0.680 -2.544 1.491", "O 2.999 -1.937 0.189", "O 0.926 -2.282 -1.513", "F -1.027 -1.162 0.064", "O -2.142 0.709 0.942", "H -1.574 -0.252 0.488", "H -0.294 -2.577 1.524", "H -1.616 1.514 0.646", "H -3.022 0.785 0.535"], "intermediate 1": ["O 1.119 -1.802 -1.723", "Mo 1.406 -0.082 -1.734", "O 2.950 0.283 -2.432", "O 0.128 0.709 -2.615", "O 1.270 0.498 0.064", "Mo 0.063 0.523 1.532", "O -0.058 2.195 1.821", "O 1.077 -0.044 2.773", "O -1.548 0.801 -0.236", "F -1.624 0.001 2.302", "O -0.304 -1.685 0.793", "H -1.240 -1.932 0.720", "H -2.165 1.532 -0.075", "H 0.108 -1.945 -0.059", "H -1.181 0.949 -1.132"], "saddle 2": ["O -1.686 -3.098 0.795", "Mo -0.761 -1.645 0.843", "O 0.945 -2.034 0.705", "O -1.104 -0.734 2.471", "O -1.197 -0.583 -0.471", "Mo -0.710 1.872 -0.576", "O -0.624 3.559 -0.861", "O 0.729 1.238 -1.427", "O -0.546 1.711 1.127", "F -2.466 1.598 -1.274", "O 2.333 -0.445 -0.797", "H -0.912 0.225 2.375", "H 1.538 0.376 -1.113", "H 1.845 -1.112 -0.205", "H 2.617 -0.928 -1.592"], "the products' complex": ["O 0.020 -3.682 -1.167", "Mo -0.081 -2.073 -0.592", "O 0.621 -1.005 -1.721", "O 0.843 -1.955 1.015", "O -1.868 -1.648 -0.360", "Mo 1.678 1.765 0.508", "O 2.079 0.313 1.384", "O 2.185 3.120 1.437", "O -0.036 1.854 0.291", "F 2.559 1.785 -1.170", "O -2.454 0.868 -0.464", "H 1.327 -1.088 1.206", "H -1.608 1.279 -0.162", "H -2.148 -0.664 -0.397", "H -3.118 1.129 0.193"]}, "run_times": ["search by a learned potential (OrbMol-v2) plus a model of solvation, 5 runs (4 to 15 atoms): 24 to 1,073 s each on 16 vCPUs (AMD EPYC, Intel Xeon).", "convergence of saddles, with the descents to their ends, by B3LYP-D4 in C-PCM water, in PySCF, 7 runs (15 atoms): 615 to 1,212 s each on 8 vCPUs (AMD EPYC, Intel Xeon).", "relaxation of the lowest candidates by B3LYP-D4 in C-PCM water, in PySCF, 4 runs (11 to 15 atoms): 402 to 808 s each on 8 vCPUs (AMD EPYC, Intel Xeon).", "vibrations by B3LYP-D4 in C-PCM water, in PySCF, 6 runs (11 to 15 atoms): 165 to 393 s each on 16 vCPUs (AMD EPYC, Intel Xeon).", "def2-TZVPD single points in PySCF, in four functionals in SMD water, and in ωB97M-V also in C-PCM and a vacuum, 12 runs (2 to 15 atoms): 11 to 879 s each on 4 vCPUs (AMD EPYC, Intel Xeon).", "search by a learned potential (OrbMol-v2) plus a model of solvation, 4 runs (2 to 7 atoms): 11 to 157 s each on 4 vCPUs (AMD EPYC).", "relaxation of the lowest candidates by B3LYP-D4 in C-PCM water, in PySCF, 4 runs (2 to 7 atoms): 12 to 100 s each on 4 vCPUs (AMD EPYC).", "vibrations by B3LYP-D4 in C-PCM water, in PySCF, 4 runs (2 to 7 atoms): 7 to 69 s each on 4 vCPUs (AMD EPYC, Intel Xeon)."]}